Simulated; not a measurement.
{"formula": "Rb3Y2PaS6", "space_group": "C2/m", "property": "orbital make-up of the electronic states", "method": {"name": "r²SCAN+rVV10, with Löwdin's projections of the states", "program": "our DFT code", "known_error": "In our tests on 61 crystals, our DFT code and VASP agreed within 0.05 eV on a centre and 1 point on a share nine times in ten, but another choice of orbitals often changes a share by 10 to 60% of itself, and typically moves a centre by 0.1 eV, or by 0.3 for an early metal's d and 0.7 for a metal's p."}, "notes": ["Our DFT code projects the states on free atoms' orbitals, made orthogonal by Löwdin's method, and our own script averages over energy, so counts and shares are approximate.", "A shell's centre is the mean energy of the middle 80% of its filled states, over all its element's atoms, and its marks are the means around their 10% and 90% points. Its count includes its share of the bonds, so a formally empty shell has one too.", "Energies are from the Fermi level, and states are counted down to −12 eV, or −17 for Rb 4p, Y 4d, Pa 6d and S 3p. A shell may have gaps between its marks, so its centre is a mean and needn't be a level. Weight in a distant band can pull a mark far out, and the centre too.", "In reality the 5f states of Pa are much changed by spin–orbit coupling and by correlation, which are left out, so their figures are only a rough guide.", "Densities of states are of both spins, and are converged to about 5%, except beside narrow peaks and in dips. Those at the Fermi level are averaged over about 0.1 eV, so beside a steep edge they take in its tail.", "The empty d shell of Rb isn't projected on, though those of Ca, Sr and Ba are. So the other atoms' figures take in part of that weight, and can read up to about a fifth higher than they would beside one of those three.", "The rest of the states lies in shells that aren't named, such as most elements' outer s, or in no orbital, as between the atoms. Most metals' empty p shells aren't projected on, so their neighbours' counts and shares take in part of that weight.", "The d shells of Y and Pa are wide enough to take in part of the neighbours' states, so their weight in the filled states and at the Fermi level can be too high.", "These states are calculated without spin–orbit coupling, which would split Rb 4p.", "The remaining notes are on the crystal's structure and ground state.", "Few compounds of Pa have been made, so a missing competing phase is likelier than usual.", "A partly filled 5f shell has several states in r²SCAN, and a calculation can end in one that is up to 0.1 eV per atom above the lowest, with another gap and another ranking of the magnetic orders.", "r²SCAN puts the filled 5f levels of protactinium too high and the empty ones too low, which can close a gap.", "r²SCAN+rVV10 can give a metal moments that are too large, or that the real one lacks, and can choose the wrong order."], "caution": "The crystal's structure or ground state is in some doubt; see the notes after the results.", "structure": {"cell": {"a": 7.013, "b": 12.146, "c": 7.979, "beta": 107.04}, "sites": [["Rb", "2a", 0, 0, 0], ["Rb", "4g", 0, 0.3326, 0], ["Y", "4h", 0, 0.1665, 0.5], ["Pa", "2d", 0, 0.5, 0.5], ["S", "4i", 0.2325, 0, 0.6968], ["S", "8j", 0.2321, 0.3334, 0.6964]], "relaxed_in": "r²SCAN+rVV10", "starting_structure": "a calculated one from the Alexandria database"}, "values": {"filled_shells": {"Rb 4p": {"electrons_per_atom": 6.0, "centre_eV": -12.93, "lower_mark_eV": -13.5, "upper_mark_eV": -12.7}, "Y 4d": {"electrons_per_atom": 1.8, "centre_eV": null, "lower_mark_eV": null, "upper_mark_eV": -1.5}, "Pa 6d": {"electrons_per_atom": 2.4, "centre_eV": null, "lower_mark_eV": null, "upper_mark_eV": -2.8}, "Pa 5f": {"electrons_per_atom": 1.8, "centre_eV": -1.72, "lower_mark_eV": -4.2, "upper_mark_eV": -0.3}, "S 3p": {"electrons_per_atom": 4.8, "centre_eV": -4.38, "lower_mark_eV": -5.4, "upper_mark_eV": -3.5}}, "states_at_the_fermi_level_per_eV_per_atom": 0.5, "mean_states_per_eV_per_atom_in_ranges_from_the_fermi_level": {"−1.5 to 0 eV": 0.11, "−0.3 to 0 eV": 0.26, "0 to 0.3 eV": 0.67, "0 to 1.5 eV": 0.95}, "shares_at_the_fermi_level_percent": {"Pa 5f": 39, "Y 4d": 33, "Pa 6d": 11, "S 3p": 6, "the rest": 11}, "states_at_the_fermi_level_per_eV_per_atom_of_its_element": {"Y 4d": 0.97, "Pa 6d": 0.65, "Pa 5f": 2.32, "S 3p": 0.061}}, "ground_state": {"method": "r²SCAN+rVV10", "program": "our DFT code", "energy_above_hull_meV_per_atom": 35, "magnetic_order": "antiferromagnetic"}, "notes_on_the_results": {"notes": ["Part of Y 4d lies far down, among the s bands, which pull its lower mark down to −13.1 eV, and can pull its centre too, which comes out at −5.18 eV, so neither is given as a value.", "Part of Pa 6d lies far down, among the s bands, which pull its lower mark down to −14.3 eV, and can pull its centre too, which comes out at −6.18 eV, so neither is given as a value.", "Within 1.5 eV of the Fermi level the density of states, per eV and atom and averaged over about 0.1 eV, is highest (2.05) at +1.00 eV. It stays above half of that from +0.83 to +1.23 eV. Unaveraged, it is under 0.002, as in a gap or a very light band, from about −3.18 to −0.78 eV.", "The remaining notes are on the crystal's structure and ground state.", "The ground state's moments on protactinium are the spins alone, without the orbital moments that spin–orbit coupling brings. The real moments on protactinium, and their order, may be quite different, or they may vanish."]}, "run_times": {"this_property": ["Our DFT code, r²SCAN+rVV10 single point with density of states (24 atoms, 108 k-points, 605-point k-mesh for the density of states, spin-polarised): 8.0 min on 16 vCPUs (Intel Xeon)."]}}